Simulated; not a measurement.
{"property": "adsorption energy", "adsorbate": "RuCp2", "adsorbate_name": "bis(cyclopentadienyl)ruthenium", "adsorbate_formula": "C10H10Ru", "surface": "bare monoclinic WO₃(001)", "series": ["Adsorption of compounds of Ru on bare monoclinic WO₃(001), changing the ligands", "Adsorption of RuCp2 on bare oxides, changing the oxide"], "definition": "The energy of the slab with one adsorbate, less those of the relaxed clean slab and the free adsorbate, so that a negative one means binding. It has no zero-point, thermal or spin–orbit term.", "method": "Plane-wave PAW DFT, with a dipole correction and Gaussian smearing of 0.01 eV, extrapolated to none. r²SCAN+rVV10 relaxed the slabs at a cutoff of 570 eV with a shifted 2×2 mesh. rev-vdW-DF2, RPBE-D3 and HSE06-D3 are self-consistent single points on those structures, at 510 eV. D3 is the dftd3 library's, with zero damping for RPBE and Becke–Johnson damping for HSE06. The free adsorbate is in a box, at Γ, relaxed from a conformer that the learned potential OrbMol chose. The DFT code's cutoffs are the middle of a smooth edge, and its single points have its search for lower electronic states. Its runs with the adsorbate are spin-polarised, with a free moment. This state may have a partly filled band, so it and the clean slab also had single points with a shifted 4×4 mesh. Those lower its energy in r²SCAN+rVV10 by 0.12 eV (14% of the first value), and give the values here. The structures were relaxed on the first mesh, from which the levels, moments and other properties come too. The lowest few structures were ranked again on the denser mesh, which gives the other relaxed structures' energies.", "slab": "The slab was cut from the bulk crystal, with 4 layers of octahedra, of which the lowest 2 are held. Half of the outer W keep their upright O. Its back is bare and relaxed. Its cell has 96 O and 32 W, and one adsorbate on one side, which is 0.92 per nm².", "search": "The learned potential PET-MAD with D3 and another learned potential proposed poses from 240 starts and 48 further moves. DFT took a few steps in 14 trials, and went on to relax 3. The search was for the whole molecule, and didn't look for its reactions, whose products may lie much lower. A further search with PET-MAD, from 80 more starts, let the molecule's ligands slip on its metal, and DFT's trials include its best whole poses. Starts were put in contact, so a barrier may lie between the gas and a structure here.", "known_errors": "Against 25 measured energies of small molecules on bare MgO, TiO₂ and ZnO, r²SCAN+rVV10 passed our check. It missed them by 0.12 eV on average (20% of their mean), always binding too strongly, and changes between like cases by 0.08 eV (23%). The other methods' errors in the energies were 9% in rev-vdW-DF2, 17% in RPBE-D3, 24% in HSE06-D3 and 19% in ωB97M-V. None of those adsorbates had Ru, so this case counts as unchecked. In 76 adsorptions of molecules on silicon and, less often, its oxide and nitride, mostly weak ones, the mean differences from our values corrected to CCSD(T) were 8% (0.05 eV) for r²SCAN+rVV10, 10% for rev-vdW-DF2, 12% for ωB97M-V, 15% for RPBE-D3 and 17% for HSE06-D3. In 70 random cases, two searches that were at least as thorough as this one differed by over 0.05 eV in five (by up to 1.2 eV, or about 50%), and in a sixth only one of them found a minimum with the molecule whole. So a lower structure is missed in a few per cent or more. In 25 cases, 1.3 to 2 times the area moved the energy by 0.02 eV on average (1%), and 0.19 at most. In 27 cases on nine crystalline faces, a slab half as thick again moved it by 0.01 eV on average (1%) and 0.08 at most, but on rutile TiO₂(110) the thickness moved it by up to 0.3 eV (12%).", "notes": ["The crystal's relaxed lattice is up to 2.5% from the measured one (Acta Cryst. B 25, 1420), and the slab's W planes lie 3 to 4% further apart than in that relaxed crystal."], "doubts": ["Some of these results are doubtful; see the notes after them."], "adsorption_energy_eV": {"r²SCAN+rVV10": -1.01, "rev-vdW-DF2": -0.88, "RPBE-D3": -0.98, "HSE06-D3": null}, "why_null": {"HSE06-D3": "It was run only on the first mesh, which is too coarse for this state."}, "agreement": "The 3 functionals agree on the sign. They span 0.13 eV, or 13% of r²SCAN+rVV10's value.", "energy_from_the_free_adsorbate_on_the_first_mesh_which_is_too_coarse_eV": {"r²SCAN+rVV10": -0.88, "rev-vdW-DF2": -0.75, "RPBE-D3": -0.85, "HSE06-D3": -0.81}, "log10_of_the_desorption_rate_per_s": {"about": "Only an estimate, which takes the binding energy for the barrier. Its prefactor of 1e16 per second is assumed, and could be off by two or three powers of ten. Each 0.1 eV of error in the energy is about another, and r²SCAN+rVV10 mostly binds too strongly, so the true rate is probably higher, and may lie outside the range. A reaction may come first.", "150 °C": {"r²SCAN+rVV10": 4, "range_over_the_functionals": [4, 6]}, "300 °C": {"r²SCAN+rVV10": 7, "range_over_the_functionals": [7, 8]}}, "in_r²SCAN+rVV10": {"geometry": {"about": "A bond here is a distance within 0.4 Å of the sum of two covalent radii, or 0.3 Å with H.", "binding": "No atom of it is within bonding distance of the surface, and it has no ordinary hydrogen bond.", "pair_that_comes_nearest_to_a_bond_ang": {"adsorbate C to surface W": 3.12}, "height_of_its_lowest_C_over_the_outermost_O_ang": 0.68, "its_most_changed_bonds_free_and_adsorbed_ang": {"Ru–C": [[2.177, 2.191], [2.177, 2.189], [2.178, 2.17], [2.178, 2.173]]}, "largest_move_in_the_slab_but_for_H_ang": {"O": 0.05}, "shortest_distance_to_its_periodic_images_ang": 5.29}, "parts_of_the_energy_on_the_first_mesh_eV": {"straining_the_slab": 0.04, "straining_the_adsorbate": 0.02, "between_its_periodic_images_without_the_slab": -0.01, "joining_the_two_in_those_shapes": -0.93}, "rVV10's_term_within_the_whole_eV": -0.46, "bader_charges_e": {"net_on_the_adsorbate's_atoms": 0.29}, "dipole_of_the_free_adsorbate_debye": 0.0, "shift_of_the_vacuum_level_on_adsorption_eV": -1.3, "moments_muB": {"free_adsorbate": 0.0, "clean_slab": 0.0, "slab_with_the_adsorbate": 0.0, "of_which_on_the_adsorbate_by_hirshfeld": 0.23}, "structure": {"about": "In Å, from the slab's nearest atom, with z along the outward normal.", "cell_ang": [[10.416, 0.0, 0.0], [-0.042, 10.416, 0.0], [0.0, 0.0, 37.0]], "adsorbate": ["Ru -1.95 2.63 2.83", "C -3.66 3.39 1.70", "C -3.70 1.97 1.70", "C -2.52 1.49 1.07", "C -1.74 2.63 0.67", "C -2.45 3.81 1.08", "H -4.42 4.05 2.10", "H -4.49 1.35 2.09", "H -2.24 0.46 0.91", "H -0.75 2.61 0.25", "H -2.13 4.83 0.92", "C -1.91 1.87 4.88", "C -1.91 3.30 4.91", "C -0.73 3.76 4.25", "C 0.00 2.61 3.81", "C -0.73 1.44 4.20", "H -2.68 1.23 5.29", "H -2.67 3.93 5.35", "H -0.44 4.78 4.09", "H 0.93 2.62 3.26", "H -0.45 0.42 4.00"], "nearest_atoms_of_the_slab": ["O 0.00 0.00 0.00", "O 0.29 4.92 -0.01", "O -5.29 5.27 -0.02", "O -4.94 -0.32 -0.02", "O -0.95 3.82 -2.21", "O -1.20 1.22 -2.16", "O -3.75 1.48 -1.73", "O -3.52 4.07 -1.79", "W -2.41 2.67 -2.37", "O 1.44 1.54 -1.75", "O -1.22 6.44 -1.76", "W 0.25 0.07 -1.68", "W 0.29 5.22 -1.67", "O -3.78 6.74 -1.76", "O -3.46 -1.16 -2.18", "O 1.72 4.05 -2.19", "W -4.92 0.00 -1.68", "O -0.89 -1.43 -2.19"]}}, "orbital_levels_from_the_vacuum_eV": {"about": "A thin slab's edges differ from a thick crystal's, and may be those of either face. An empty level within 1.2 eV of the vacuum is left out.", "r²SCAN+rVV10": {"clean_slab_over_the_whole_zone": {"highest_filled": -8.24, "lowest_empty": -6.9}, "free_adsorbate": {"highest_filled": -4.82}, "clean_slab_on_the_mesh": {"highest_filled": -8.37, "lowest_empty": -6.31}, "with_the_adsorbate_on_the_mesh": {"highest_filled": -5.05, "lowest_empty": -5.03, "shares_of_those_on_the_adsorbate": [0.94, 0.21]}}, "HSE06": {"clean_slab_over_the_whole_zone": {"highest_filled": -8.99, "lowest_empty": -6.78}, "free_adsorbate": {"highest_filled": -5.63}, "clean_slab_on_the_mesh": {"highest_filled": -9.12, "lowest_empty": -6.17}, "with_the_adsorbate_on_the_mesh": {"highest_filled": -5.78, "lowest_empty": -5.69, "shares_of_those_on_the_adsorbate": [0.97, 0.04]}}}, "notes_on_the_results": {"doubts": ["With the adsorbate the slab has little or no gap in r²SCAN+rVV10, so the energy may depend more than usual on the cell, the mesh and the functional."]}, "runs_below": "They are those on the slab with its adsorbate, and any that ran out of memory. The references' had like inputs, and are left out with their warnings. The first steps were stopped after six on purpose, which the DFT code can call a failure.", "run_times": ["relaxations with a learned potential, and not DFT (149 atoms): 36 s on one shared H100.", "search for poses with the learned potential PET-MAD-S 1.6.0 and D3, 2 runs (149 atoms): 1,114 to 1,138 s each on 16 vCPUs (Intel Xeon).", "r²SCAN+rVV10 first steps from several poses in the DFT code, 4 runs (149 atoms): 934 to 5,756 s each on 8 vCPUs (AMD EPYC, Intel Xeon).", "r²SCAN+rVV10 relaxation, 3 runs (149 atoms): 1,172 to 2,079 s each on 8 vCPUs (Intel Xeon).", "r²SCAN+rVV10 single point, 4 runs (149 atoms): 823 to 1,577 s each on 16 vCPUs (AMD EPYC, Intel Xeon).", "r²SCAN+rVV10 relaxation, 2 runs (149 atoms): 1,853 to 2,668 s each on 16 vCPUs (Intel Xeon).", "rev-vdW-DF2 and RPBE single points (149 atoms): 572 s on 16 vCPUs (AMD EPYC).", "run in the DFT code that needed more memory: 4,762 s on 32 vCPUs (AMD EPYC).", "HSE06 single point (149 atoms): 5,301 s on 60 vCPUs (Intel Xeon).", "r²SCAN+rVV10 single point, 2 runs (149 atoms): 2,390 to 3,113 s each on 32 vCPUs (Intel Xeon).", "rev-vdW-DF2 single point (149 atoms): 1,127 s on 32 vCPUs (Intel Xeon).", "RPBE single point (149 atoms): 363 s on 32 vCPUs (AMD EPYC)."]}